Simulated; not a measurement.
{"material": "amorphous Ti₀.₈Hf₀.₂O₂ on monolayer WSe₂", "family": "amorphous insulators on monolayer channels", "design": {"channel": "WSe2", "host": "Ti", "guest": "Hf", "share": 0.2, "nitrogen": 0}, "what": "one periodic stack of amorphous Ti₀.₈Hf₀.₂O₂ and monolayer WSe₂, with two interfaces", "formula": "Hf8Ti32W12H8O84Se24", "method": "A stack is periodic, with one perfect trigonal prismatic sheet of 12 formula units between the two faces of a film of the insulator. The film was melted and quenched alone by the learned potential PET-MAD, with every mass set to 25 u, and four hydrogens on each face, which extra anions balance (two H₂O in an oxide). Restraints kept it within 21 Å, the anions apart, and each hydrogen on an anion near its face. That potential, with D3's dispersion, laid the sheet on the film and set the stack's height. Then r²SCAN+rVV10 relaxed its atoms for up to about eight steps at Γ, and r²SCAN at one other k-point lined up the sheet and the film's middle by the potentials at their atoms. The insulator's edges are medians over 6 cells of the glass alone, which PET-MAD quenched and r²SCAN relaxed. They are from PBE0 with 1/ε∞ of exact exchange, in one snapshot of PET-MAD's zero-point and 300 K vibrations. The sheet is cut from the 2H crystal, as r²SCAN+rVV10 relaxes that. Its edges are the free sheet's in HSE06, each moved as spin–orbit coupling moves r²SCAN's. The code is our DFT code, but for the crystal, the spin–orbit shifts and the glass's ε∞, which are VASP's.", "check_against_measurements": {"summary": "This method failed its check, against 20 barriers for holes by photoemission on MoS₂ and WS₂ of one or more layers. A change of insulator was 1.31 eV off (root mean square), where 0.5 was allowed and predicting no change gives 1.28. The values were 1.0 eV off, and the worst, one each of TiO₂ and ZnO, 2.5 eV. Three changes of channel on silica were 0.95 eV off, against 0.57. Six conduction edges by internal photoemission were from 0.4 eV too low to 1.4 eV too high. These figures are from before hydrogen was tethered to the anions in the melt. The channel's gap, which the barrier for electrons subtracts, is unchecked, as are the density, the permittivity and the bonds.", "properties": {}}, "caveats": ["The barriers rest on the dipoles of the film's faces, which the potential and the assumed amount of hydrogen set, and the standard errors leave that out. The potential feels no long-range field, and nothing keeps a film unpolarised. So a stack's barriers are for the film's middle, between faces whose own can differ by 2 eV. An insulator that is grown on a sheet may meet it quite differently, and its screening of the sheet's gap isn't included.", "A stack has a gap if r²SCAN gives it over 0.3 eV at its one k-point. The others are averaged in, and the mean is unsound if they are the majority.", "By our own rule, a cell is partly crystallised if its cations' strongest Bragg peak is over half a perfect crystal's. Glassy ones have 0.15 to 0.4 of it, and some lie between.", "The hybrid's gaps of these glasses can miss those of real films by about 2 eV either way. Silica's is 9.9 eV against a measured 8.9 (Afanas'ev and Stesmans, 2000).", "The quick quench leaves defects in some films, such as molecules of water, or silicon with under four anions."], "this_stack": {"electron_barrier_ev": 0.152, "hole_barrier_ev": 2.891, "r2scan_gap_at_one_k_point_ev": 1.366}, "mean_of_all_stacks": {"electron_barrier_ev": -0.067, "hole_barrier_ev": 3.11, "percent_with_a_gap": 100.0}, "partly_crystallised": false, "strongest_bragg_peak_of_the_cations": 0.187, "closest_pair_across_without_hydrogen": {"atoms": "Se–O", "angstrom": 3.22}, "hydrogens_on_no_anion": 0, "oxygens_with_two_or_more_hydrogens": 1, "quench_ps": 13.8, "structure_from_learned_potential": {"lattice_angstrom": [[11.424, 0.0, 0.0], [-5.712, 9.894, 0.0], [0.0, 0.0, 24.265]], "sites_fractional": [["W", 0.1714, 0.6537, 0.0647], ["Se", 0.8375, 0.3194, 0.996], ["Se", 0.837, 0.3193, 0.1328], ["W", 0.3374, 0.9853, 0.064], ["Se", 0.0046, 0.6525, 0.9959], ["Se", 0.004, 0.6524, 0.1332], ["W", 0.1709, 0.1531, 0.0644], ["Se", 0.8388, 0.8194, 0.9963], ["Se", 0.8376, 0.8198, 0.133], ["W", 0.3385, 0.4866, 0.0649], ["Se", 0.0047, 0.1537, 0.9957], ["Se", 0.0041, 0.1533, 0.1329], ["W", 0.5042, 0.8196, 0.0644], ["Se", 0.1726, 0.4871, 0.997], ["Se", 0.1707, 0.4862, 0.1327], ["W", 0.5042, 0.3194, 0.0642], ["Se", 0.1704, 0.9858, 0.9963], ["Se", 0.1712, 0.9863, 0.1329], ["W", 0.6714, 0.6532, 0.0644], ["Se", 0.3375, 0.3197, 0.9959], ["Se", 0.3377, 0.3192, 0.133], ["W", 0.8383, 0.9865, 0.0644], ["Se", 0.5045, 0.6526, 0.9961], ["Se", 0.5052, 0.6539, 0.133], ["W", 0.6709, 0.1528, 0.0641], ["Se", 0.3376, 0.819, 0.9956], ["Se", 0.338, 0.8199, 0.133], ["W", 0.8374, 0.486, 0.0643], ["Se", 0.5041, 0.1529, 0.9954], ["Se", 0.5038, 0.1514, 0.1319], ["W", 0.0045, 0.819, 0.0647], ["Se", 0.6709, 0.4862, 0.9957], ["Se", 0.6709, 0.4864, 0.1325], ["W", 0.0037, 0.3195, 0.0643], ["Se", 0.6714, 0.9863, 0.9959], ["Se", 0.6712, 0.9864, 0.1326], ["O", 0.2123, 0.1951, 0.6238], ["Hf", 0.2491, 0.0475, 0.3783], ["Ti", 0.0016, 0.2915, 0.4911], ["O", 0.8779, 0.1471, 0.4425], ["O", 0.1917, 0.8455, 0.3569], ["Ti", 0.758, 0.4974, 0.3422], ["O", 0.1073, 0.8865, 0.7771], ["O", 0.7379, 0.5815, 0.5083], ["O", 0.4636, 0.8424, 0.3581], ["O", 0.1511, 0.6831, 0.718], ["Ti", 0.8294, 0.3283, 0.5904], ["O", 0.8263, 0.1407, 0.7507], ["O", 0.7699, 0.9978, 0.5523], ["O", 0.4785, 0.4615, 0.5958], ["O", 0.6277, 0.6426, 0.779], ["O", 0.6397, 0.537, 0.2982], ["O", 0.9904, 0.4164, 0.6242], ["O", 0.0101, 0.3846, 0.889], ["Ti", 0.4905, 0.2968, 0.7365], ["O", 0.5364, 0.2945, 0.2422], ["O", 0.95, 0.5651, 0.5314], ["O", 0.8484, 0.3098, 0.5161], ["Ti", 0.9984, 0.1655, 0.3828], ["O", 0.394, 0.1024, 0.3173], ["Ti", 0.2026, 0.4996, 0.3294], ["O", 0.6296, 0.981, 0.8254], ["Ti", 0.6365, 0.8292, 0.8151], ["O", 0.1826, 0.621, 0.3727], ["O", 0.5474, 0.7642, 0.5941], ["Ti", 0.7343, 0.559, 0.7802], ["O", 0.8778, 0.818, 0.295], ["Ti", 0.651, 0.9778, 0.6146], ["Ti", 0.3201, 0.8134, 0.3977], ["O", 0.9366, 0.7637, 0.3964], ["O", 0.7624, 0.2845, 0.834], ["O", 0.3642, 0.8891, 0.7746], ["Hf", 0.0964, 0.496, 0.6943], ["O", 0.5702, 0.1617, 0.7434], ["O", 0.2218, 0.0893, 0.8668], ["O", 0.848, 0.563, 0.8316], ["O", 0.6732, 0.4865, 0.4098], ["Ti", 0.4365, 0.5647, 0.7493], ["O", 0.9503, 0.9154, 0.6853], ["O", 0.4489, 0.7094, 0.7981], ["O", 0.4814, 0.278, 0.6553], ["O", 0.4354, 0.4998, 0.4499], ["Ti", 0.6963, 0.1438, 0.7885], ["O", 0.4957, 0.9367, 0.5596], ["O", 0.1597, 0.0052, 0.455], ["Hf", 0.6289, 0.6171, 0.4522], ["O", 0.6018, 0.0426, 0.2662], ["O", 0.9331, 0.6164, 0.3126], ["Hf", 0.9493, 0.4608, 0.8294], ["O", 0.0162, 0.2191, 0.6789], ["Hf", 0.0535, 0.8103, 0.699], ["O", 0.1263, 0.2579, 0.4409], ["O", 0.8986, 0.5006, 0.4061], ["Ti", 0.4212, 0.5857, 0.6076], ["O", 0.661, 0.4588, 0.7105], ["O", 0.6205, 0.7721, 0.49], ["O", 0.7312, 0.4209, 0.5938], ["O", 0.341, 0.7554, 0.4673], ["O", 0.6072, 0.7973, 0.282], ["Ti", 0.5666, 0.096, 0.4363], ["O", 0.3547, 0.0727, 0.5734], ["Ti", 0.0148, 0.8539, 0.4686], ["O", 0.9829, 0.6822, 0.6347], ["O", 0.4844, 0.957, 0.6621], ["Ti", 0.8705, 0.8749, 0.3627], ["Ti", 0.5661, 0.1653, 0.3016], ["O", 0.8111, 0.0058, 0.3499], ["O", 0.5161, 0.639, 0.6844], ["O", 0.1056, 0.741, 0.4554], ["Ti", 0.4791, 0.7867, 0.5222], ["Ti", 0.6281, 0.9488, 0.3207], ["Ti", 0.0334, 0.6703, 0.376], ["O", 0.7372, 0.6519, 0.6268], ["O", 0.6263, 0.1089, 0.3648], ["O", 0.3361, 0.1267, 0.7502], ["Hf", 0.7849, 0.4447, 0.4741], ["O", 0.0571, 0.1079, 0.7732], ["Ti", 0.5648, 0.6413, 0.3168], ["Ti", 0.6257, 0.4637, 0.6356], ["O", 0.7293, 0.1641, 0.6191], ["Ti", 0.1222, 0.287, 0.6217], ["O", 0.6853, 0.8001, 0.8825], ["Ti", 0.3636, 0.2299, 0.5901], ["O", 0.8743, 0.904, 0.4502], ["O", 0.9659, 0.4199, 0.7525], ["O", 0.15, 0.6306, 0.8321], ["O", 0.5888, 0.3734, 0.8064], ["O", 0.3498, 0.2418, 0.3991], ["O", 0.7783, 0.8936, 0.7649], ["O", 0.071, 0.3177, 0.3422], ["O", 0.7106, 0.3395, 0.3146], ["Ti", 0.2707, 0.7001, 0.7807], ["O", 0.2271, 0.7653, 0.5786], ["O", 0.6076, 0.9741, 0.4638], ["Ti", 0.9223, 0.0632, 0.7247], ["O", 0.8588, 0.6894, 0.7336], ["Hf", 0.157, 0.645, 0.5126], ["O", 0.379, 0.5393, 0.3254], ["O", 0.3422, 0.2739, 0.5199], ["O", 0.3831, 0.9988, 0.4222], ["Ti", 0.7649, 0.9684, 0.482], ["O", 0.4024, 0.3913, 0.7488], ["O", 0.6247, 0.2571, 0.4666], ["Hf", 0.7451, 0.7693, 0.6962], ["Ti", 0.1781, 0.0562, 0.7943], ["Ti", 0.3494, 0.9269, 0.6047], ["O", 0.2522, 0.9365, 0.6712], ["O", 0.042, 0.2423, 0.5541], ["O", 0.3382, 0.6119, 0.5457], ["O", 0.0571, 0.0444, 0.3616], ["O", 0.9754, 0.8216, 0.542], ["O", 0.258, 0.5375, 0.7454], ["O", 0.2444, 0.4702, 0.6406], ["Ti", 0.3127, 0.3199, 0.4538], ["Ti", 0.4056, 0.0045, 0.7206], ["O", 0.7367, 0.9349, 0.6657], ["O", 0.1053, 0.4664, 0.4802], ["Ti", 0.8837, 0.6589, 0.5753], ["O", 0.1633, 0.5379, 0.2624], ["O", 0.6715, 0.724, 0.3787], ["H", 0.9047, 0.7495, 0.2897], ["H", 0.4427, 0.2618, 0.2337], ["H", 0.5714, 0.385, 0.2591], ["H", 0.0912, 0.5579, 0.2578], ["H", 0.2231, 0.0288, 0.894], ["H", 0.637, 0.3321, 0.8241], ["H", 0.1054, 0.4309, 0.8962], ["H", 0.7071, 0.8711, 0.909]]}, "structure_after_r2scan": {"lattice_angstrom": [[11.424, 0.0, 0.0], [-5.712, 9.894, 0.0], [0.0, 0.0, 24.265]], "sites_fractional": [["W", 0.1888, 0.6131, 0.0648], ["Se", 0.8543, 0.2786, 0.9959], ["Se", 0.8556, 0.2799, 0.1342], ["W", 0.3556, 0.9458, 0.0648], ["Se", 0.0219, 0.6125, 0.9957], ["Se", 0.0218, 0.6124, 0.1336], ["W", 0.1875, 0.1124, 0.0646], ["Se", 0.8554, 0.7795, 0.996], ["Se", 0.8551, 0.7789, 0.1341], ["W", 0.3556, 0.4466, 0.0649], ["Se", 0.021, 0.1124, 0.9957], ["Se", 0.0218, 0.1129, 0.1339], ["W", 0.5211, 0.7786, 0.0654], ["Se", 0.1887, 0.446, 0.9962], ["Se", 0.1883, 0.4458, 0.1334], ["W", 0.522, 0.2793, 0.0648], ["Se", 0.1884, 0.9456, 0.9961], ["Se", 0.1883, 0.9459, 0.1334], ["W", 0.6887, 0.6133, 0.0648], ["Se", 0.3552, 0.2796, 0.996], ["Se", 0.354, 0.2788, 0.133], ["W", 0.8558, 0.9459, 0.0653], ["Se", 0.5217, 0.6129, 0.9961], ["Se", 0.5221, 0.6124, 0.1342], ["W", 0.6886, 0.1139, 0.0655], ["Se", 0.3557, 0.7792, 0.9959], ["Se", 0.3548, 0.7793, 0.1342], ["W", 0.8556, 0.4457, 0.0646], ["Se", 0.5223, 0.1129, 0.996], ["Se", 0.5211, 0.1125, 0.1338], ["W", 0.0212, 0.7788, 0.0648], ["Se", 0.6887, 0.4462, 0.9958], ["Se", 0.6894, 0.4468, 0.1331], ["W", 0.021, 0.2788, 0.0647], ["Se", 0.6884, 0.9468, 0.9975], ["Se", 0.6886, 0.9461, 0.1342], ["O", 0.2136, 0.2331, 0.6264], ["Hf", 0.245, 0.0539, 0.3834], ["Ti", 0.0008, 0.3005, 0.489], ["O", 0.8799, 0.1453, 0.4436], ["O", 0.1854, 0.8513, 0.3611], ["Ti", 0.7476, 0.5061, 0.342], ["O", 0.0976, 0.9117, 0.777], ["O", 0.7545, 0.6018, 0.5088], ["O", 0.4615, 0.8488, 0.3592], ["O", 0.1554, 0.7285, 0.7258], ["Ti", 0.827, 0.3381, 0.5886], ["O", 0.8151, 0.1551, 0.7462], ["O", 0.7586, 0.0048, 0.5545], ["O", 0.4773, 0.4769, 0.5949], ["O", 0.6238, 0.6586, 0.7756], ["O", 0.631, 0.5447, 0.2987], ["O", 0.9908, 0.4147, 0.6219], ["O", 0.0075, 0.3836, 0.8777], ["Ti", 0.4833, 0.3147, 0.7377], ["O", 0.5276, 0.2893, 0.2425], ["O", 0.9471, 0.5594, 0.5379], ["O", 0.8431, 0.3118, 0.5143], ["Ti", 0.9964, 0.1756, 0.3811], ["O", 0.3862, 0.1011, 0.3207], ["Ti", 0.1934, 0.5064, 0.3265], ["O", 0.6335, 0.9954, 0.827], ["Ti", 0.6364, 0.8419, 0.8164], ["O", 0.1782, 0.6284, 0.3719], ["O", 0.5265, 0.7796, 0.5967], ["Ti", 0.7318, 0.574, 0.781], ["O", 0.8786, 0.8273, 0.2963], ["Ti", 0.6369, 0.9892, 0.6169], ["Ti", 0.3165, 0.8189, 0.3971], ["O", 0.9315, 0.7693, 0.3972], ["O", 0.7622, 0.3023, 0.8264], ["O", 0.3736, 0.9167, 0.7772], ["Hf", 0.0988, 0.5573, 0.6832], ["O", 0.5618, 0.1788, 0.742], ["O", 0.2037, 0.1142, 0.8666], ["O", 0.8513, 0.5739, 0.8276], ["O", 0.6785, 0.5046, 0.4117], ["Ti", 0.4286, 0.5836, 0.7477], ["O", 0.939, 0.9247, 0.6833], ["O", 0.4478, 0.7239, 0.7993], ["O", 0.474, 0.2945, 0.6562], ["O", 0.4519, 0.5192, 0.4484], ["Ti", 0.6869, 0.153, 0.7865], ["O", 0.4895, 0.9587, 0.5586], ["O", 0.1447, 0.9999, 0.4581], ["Hf", 0.6463, 0.6452, 0.454], ["O", 0.599, 0.0486, 0.2676], ["O", 0.9246, 0.621, 0.3139], ["Hf", 0.9545, 0.4726, 0.8214], ["O", 0.9782, 0.1922, 0.6646], ["Hf", 0.0473, 0.8289, 0.7012], ["O", 0.1288, 0.2785, 0.4366], ["O", 0.8976, 0.5031, 0.407], ["Ti", 0.4098, 0.5951, 0.6067], ["O", 0.6567, 0.4734, 0.7112], ["O", 0.608, 0.7798, 0.4939], ["O", 0.7283, 0.4314, 0.5948], ["O", 0.3318, 0.768, 0.4684], ["O", 0.6012, 0.8024, 0.2824], ["Ti", 0.5624, 0.1056, 0.4373], ["O", 0.3439, 0.0909, 0.5745], ["Ti", 0.0033, 0.8474, 0.4733], ["O", 0.9883, 0.6647, 0.6444], ["O", 0.4749, 0.9742, 0.6616], ["Ti", 0.8672, 0.8808, 0.3637], ["Ti", 0.557, 0.1683, 0.3026], ["O", 0.8091, 0.0131, 0.3502], ["O", 0.514, 0.6468, 0.6821], ["O", 0.0864, 0.7353, 0.459], ["Ti", 0.4717, 0.8043, 0.5236], ["Ti", 0.6262, 0.9555, 0.321], ["Ti", 0.0261, 0.6722, 0.3769], ["O", 0.7437, 0.6631, 0.6277], ["O", 0.6209, 0.1134, 0.3664], ["O", 0.3289, 0.1453, 0.7512], ["Hf", 0.7849, 0.4538, 0.4742], ["O", 0.055, 0.1366, 0.7672], ["Ti", 0.5554, 0.6474, 0.3179], ["Ti", 0.6207, 0.4742, 0.6364], ["O", 0.7222, 0.1773, 0.6183], ["Ti", 0.1025, 0.3062, 0.6209], ["O", 0.6889, 0.801, 0.8802], ["Ti", 0.3548, 0.2518, 0.5906], ["O", 0.8501, 0.8827, 0.4558], ["O", 0.9795, 0.454, 0.7416], ["O", 0.1492, 0.6427, 0.8324], ["O", 0.5841, 0.3888, 0.8069], ["O", 0.348, 0.2482, 0.4028], ["O", 0.7756, 0.907, 0.7642], ["O", 0.0614, 0.3251, 0.3384], ["O", 0.6956, 0.3433, 0.319], ["Ti", 0.2727, 0.7247, 0.7827], ["O", 0.2257, 0.7728, 0.5825], ["O", 0.6044, 0.9834, 0.4652], ["Ti", 0.9098, 0.0713, 0.7221], ["O", 0.8545, 0.7033, 0.7335], ["Hf", 0.1542, 0.6509, 0.5151], ["O", 0.3685, 0.5445, 0.3262], ["O", 0.3304, 0.2919, 0.5195], ["O", 0.3787, 0.0056, 0.4248], ["Ti", 0.7581, 0.9736, 0.4849], ["O", 0.3949, 0.41, 0.7501], ["O", 0.6215, 0.2695, 0.4658], ["Hf", 0.7348, 0.7767, 0.6971], ["Ti", 0.1689, 0.0821, 0.7937], ["Ti", 0.3417, 0.9452, 0.6048], ["O", 0.2442, 0.9564, 0.6703], ["O", 0.0465, 0.2521, 0.5504], ["O", 0.3321, 0.6201, 0.5431], ["O", 0.053, 0.0518, 0.365], ["O", 0.9832, 0.8195, 0.5497], ["O", 0.2628, 0.5827, 0.736], ["O", 0.2365, 0.4957, 0.6395], ["Ti", 0.3169, 0.3437, 0.4523], ["Ti", 0.3968, 0.0228, 0.7217], ["O", 0.7182, 0.9385, 0.6667], ["O", 0.1023, 0.4768, 0.4794], ["Ti", 0.8872, 0.6581, 0.582], ["O", 0.1579, 0.5471, 0.2597], ["O", 0.6687, 0.7362, 0.3779], ["H", 0.903, 0.7573, 0.2896], ["H", 0.4409, 0.2596, 0.2251], ["H", 0.5603, 0.3816, 0.2561], ["H", 0.0875, 0.567, 0.2501], ["H", 0.1999, 0.0526, 0.8947], ["H", 0.6351, 0.347, 0.8221], ["H", 0.0987, 0.4198, 0.8905], ["H", 0.7134, 0.8619, 0.9114]]}, "definitions": "The barrier for holes is the channel's valence edge less the insulator's, and that for electrons is the insulator's conduction edge less the channel's. By our own rule, the glass's valence edge passes over one filled level for every 20 anions, which in oxides usually puts it 0.2 to 0.7 eV under the highest, and with nitrogen can put it further. Its conduction edge passes over up to as many empty levels that are spread over fewer than ten atoms.", "run_times": ["r²SCAN and HSE06 on the channel in our DFT code, 2 runs (3 to 12 atoms): 24 to 45 s each on 16 vCPUs (AMD EPYC, Intel Xeon).", "melt, quench and vibrations of the glass with PET-MAD, 6 runs (105 atoms): 1,801 to 2,863 s each on 4 vCPUs (AMD EPYC).", "r²SCAN relaxation of the glass in our DFT code, 6 runs (105 atoms): 238 to 705 s each on 16 vCPUs (AMD EPYC, Intel Xeon).", "levels of the glass in our DFT code, once with HSE06 and twice with dielectric-dependent PBE0, 6 runs (105 atoms): 349 to 1,155 s each on 16 vCPUs (AMD EPYC, Intel Xeon).", "melt and quench of the film with PET-MAD, 16 runs (132 atoms): 1,188 to 2,340 s each on 4 vCPUs (AMD EPYC, Intel Xeon).", "relaxation of the sheet on the film with PET-MAD and D3, 16 runs (168 atoms): 568 to 807 s each on 4 vCPUs (AMD EPYC).", "r²SCAN+rVV10 relaxation of the stack in our DFT code, 16 runs (168 atoms): 85 to 200 s each on 16 vCPUs (AMD EPYC, Intel Xeon)."]}